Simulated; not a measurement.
{"title": "On α-cristobalite SiO₂(101) with 4.9 F per nm², Si(CH₃)₃(OCH₃) hands one OCH₃ to one Si atom, and leaves with one of the surface's halogen atoms", "sort": "barrier of a ligand exchange", "process": "A model of a step in thermal atomic layer etching. Materials and reagents are varied systematically, so this pair needn't be a known or workable etch.", "equation": "F* + Si(CH₃)₃(OCH₃) → OCH₃* + SiF(CH₃)₃", "notation": "A star marks what is bound to the surface. Each gas is the one written molecule, though some would condense or form dimers, as those of Al and Ga do strongly.", "surface": "α-cristobalite SiO₂(101) with 4.9 F per nm². The reacting atom is one of the top Si atoms, chosen for its bonds to F. It starts with 3 O and 1 F as neighbours, of which 1 F is terminal. Only paths that hand the ligand to that atom were searched.", "series": [{"series": "On fluorides and fluorinated surfaces, Si(CH₃)₃(OCH₃) hands one OCH₃ to a metal atom, and leaves with one of the surface's halogen atoms", "what_changes": "the surface", "here": "α-cristobalite SiO₂(101) with 4.9 F per nm²"}, {"series": "On α-cristobalite SiO₂(101) with 4.9 F per nm², a reagent hands one OCH₃ to one Si atom, and leaves with one of the surface's halogen atoms", "what_changes": "the reagent", "here": "Si(CH₃)₃(OCH₃)"}, {"series": "On α-cristobalite SiO₂(101) with 4.9 F per nm², Si(CH₃)₃L hands one L to one Si atom, and leaves with one of the surface's halogen atoms", "what_changes": "the ligand L", "here": "OCH₃"}], "method": {"slab": "The slab was cut from the bulk crystal, with two sheets of tetrahedra. Its lowest layers are held at the bulk's places, and their cut bonds are capped with H. Its top was annealed with the learned potential PET-MAD-S 1.6, and r²SCAN+rVV10 then chose among several forms. For this record DFT relaxed all but the 40 held atoms of the slab's 104 (Si₃₂H₈O₅₆F₈), in a periodic cell of 12.86 by 12.86 Å at 99° (1.63 nm²) that is 25 Å high.", "dft": "Plane-wave PAW DFT, with a cutoff of 570 eV (around which the plane waves fade out), the Γ point alone, Gaussian smearing of 0.02 eV and a dipole correction. Each gas is one molecule in a box, at the same cutoff. Structures were converged on r²SCAN+rVV10's own forces, to 0.03 eV/Å unless a doubt says otherwise, by our optimiser, in which a learned potential only chooses the next point. Each energy is then a single point with a search for lower electronic states, magnetic ones included. The values in HSE06-D3(BJ), rev-vdW-DF2, RPBE and ωB97M-V are such single points on r²SCAN+rVV10's structures, and not those methods' own minima or saddles. RPBE has no dispersion term, so can put a state that dispersion binds, as it does a large adsorbed molecule, far too high.", "search": "Paths were searched with the potential PET-MAD (PET-MAD-S 1.6, learned from r²SCAN without spin), with D3(BJ) added. From 1 choice of reacting atoms it relaxed 224 poses with the bonds half made, tried to climb from 36 of them to saddles, and drove the bonds from 20 other starts, and found 29 paths, repeats included. 5 of the lowest paths were then tried in DFT. The record gives one that runs downhill from the gas if there is one, and otherwise the lowest, preferring those without side reactions. Each saddle has a negative curvature in DFT, and was followed down on both sides. A lower path, or another reaction altogether, may exist. Any barrier between the gas and the path's start wasn't searched for in DFT. Where a path's products lie above its saddle, it was ranked mostly by their energy in the potential. The potential also searched for deeper bound states, from about 30 starts in which the ligand had already passed. By the potential, none was deep enough for its rise to the products to exceed the path's largest.", "clusters": "A value “on a cluster” is the slab's in ωB97M-V, plus the named method's less ωB97M-V's on C4H15FO4Si2, which is cut from each structure around the reacting atoms, with H on its 3 cut bonds. A gas is its own cluster. Those runs are the DFT code's, all-electron and scalar-relativistic, with the functionals in x2c-TZVPPall with added diffuse functions, and with no counterpoise correction. CCSD(T) is on restricted Hartree–Fock orbitals, with a frozen core and frozen natural orbitals, in x2c-TZVPPall, and MP2 adds the step to x2c-QZVPPall with diffuse functions, without extrapolating. Whatever the cluster leaves out, such as most of a molecule's binding by dispersion, stays the hybrid's. As a test of the cut, the change from r²SCAN+rVV10 to ωB97M-V in the barrier differs by 0.01 eV between cluster and slab, or 1% of that value.", "zero_point_terms": "They are harmonic, from the vibrations of 11 atoms at and around the reacting bonds, with all the others held. None is given for a value whose free molecule isn't wholly among those atoms.", "warnings": "The optimiser's points go through the program's interface for dynamics, which can warn of a trajectory's energy whenever the search jumps to an unrelated structure. A real change of electronic state at a given structure shows against its single point, and is then listed as a doubt."}, "known_errors": ["This sort missed our check against the temperatures at which chlorosilanes begin to exchange Cl for F on fluoride powders, which tests only an order. Over 14 cases, the path's highest point over the free reagent in r²SCAN+rVV10 put 16 of 22 like pairs (73%) in the measured order, where the mark was 75% and chance gives 50%. No other reagent or sort of surface was tested. Si(CH₃)₄, which doesn't react, lay above SiCl₄ on 5 of the 5 fluorides that have both values, where the mark was 5 of 6. No single step's measured barrier was found.", "A search with twice the effort and another seed led DFT to a highest saddle or a product over 0.1 eV lower in 8 of 28 repeated cases (by up to 1.19 eV), and to another sort of outcome in 3. On bare oxides alone, it found a lower one in 4 of 7. A finer k-mesh changed 14 cases' energies by 0.003 eV on average (0.4% of their mean size), and by at most 0.01.", "Molecules and crystals passed our check of the changes between like cases, against measured or tabulated enthalpies, which include the vibrations that these energies lack. r²SCAN+rVV10's mean errors, with their shares of the enthalpies' mean size, were 0.17 eV (5%) for 19 sublimations of halides, 0.10 eV (9%) for 13 gaseous dimers and adducts, 0.31 eV (33%) for 9 gas reactions that each exchange two to four F for Cl (half of it from InF₃ alone) and 0.33 eV (35%) for 4 reactions that form gaseous acetylacetonates. In the first two groups its values mostly lie above the enthalpies. On r²SCAN+rVV10's structures the four shares were 4, 8, 50 and 52% in HSE06-D3(BJ); 11, 10, 39 and 46% in rev-vdW-DF2; 43, 42, 41 and 53% in RPBE; 4, 5, 35 and 24% in ωB97M-V.", "Energies are electronic ones, extrapolated to no smearing, with no zero-point, thermal or entropy terms and no spin–orbit coupling. They hold for this slab and coverage, and the slab's size wasn't varied for this case."], "doubts": ["Some of these results are doubtful; see the notes after them."], "reacting_bonds": {"site_and_mechanism": "Si goes to a terminal F of the same Si atom", "bonds_to_form": ["O118–Si82", "Si105–F102"], "bonds_to_break": ["Si105–O118"], "bonds_free_to_break_or_stay": ["F102–Si82"]}, "outcome": "One saddle was found on the path.", "values": [{"quantity": "barrier", "definition": "The energy of the saddle less that of the adsorbed complex. The path itself starts 0.60 eV above the latter, and no barrier between those two was calculated.", "eV": {"r²SCAN+rVV10": 1.13, "CCSD(T) on a cluster": 1.23, "HSE06-D3(BJ)": 1.23, "rev-vdW-DF2": 1.15, "RPBE": 1.66, "ωB97M-V": 1.1}, "agreement": "The slab's 4 methods with dispersion span 0.13 eV, or 12% of r²SCAN+rVV10's value.", "zero_point_term_to_add_eV": {"r²SCAN+rVV10": -0.02}}, {"quantity": "saddle's energy from the gas", "definition": "The energy of the saddle less that of the reactants apart. It's negative where the saddle lies below the gas's level.", "eV": {"r²SCAN+rVV10": 0.67, "CCSD(T) on a cluster": 0.76, "HSE06-D3(BJ)": 0.74, "rev-vdW-DF2": 0.77, "RPBE": 1.98, "ωB97M-V": 0.62}, "agreement": "The slab's 4 methods with dispersion agree on the sign, and span 0.15 eV, or 22% of r²SCAN+rVV10's value. RPBE, without dispersion, has the same sign as r²SCAN+rVV10."}, {"quantity": "reverse barrier", "definition": "The energy of the saddle less that of the path's end.", "eV": {"r²SCAN+rVV10": 1.28, "CCSD(T) on a cluster": 1.37, "HSE06-D3(BJ)": 1.38, "rev-vdW-DF2": 1.3, "RPBE": 1.95, "ωB97M-V": 1.25}, "agreement": "The slab's 4 methods with dispersion span 0.13 eV, or 10% of r²SCAN+rVV10's value.", "zero_point_term_to_add_eV": {"r²SCAN+rVV10": -0.02}}, {"quantity": "largest rise", "definition": "Each method's own largest rise from one state to a later one, between the reactants and the products, among the states that it calculated. In r²SCAN+rVV10 it's from the adsorbed complex to the saddle.", "eV": {"r²SCAN+rVV10": 1.13, "CCSD(T) on a cluster": 1.23, "HSE06-D3(BJ)": 1.23, "rev-vdW-DF2": 1.15, "RPBE": 1.98, "ωB97M-V": 1.1}, "agreement": "The slab's 4 methods with dispersion span 0.13 eV, or 12% of r²SCAN+rVV10's value.", "zero_point_term_to_add_eV": {"r²SCAN+rVV10": -0.02}}, {"quantity": "adsorption energy", "definition": "The energy of the adsorbed complex less that of the reactants apart. It's negative where the gas binds, before it reacts. Only places near the reacting sites were searched.", "eV": {"r²SCAN+rVV10": -0.46, "CCSD(T) on a cluster": -0.47, "HSE06-D3(BJ)": -0.49, "rev-vdW-DF2": -0.38, "RPBE": 0.32, "ωB97M-V": -0.48}, "agreement": "The slab's 4 methods with dispersion agree on the sign, and span 0.11 eV, or 24% of r²SCAN+rVV10's value. RPBE, without dispersion, has the opposite sign to r²SCAN+rVV10."}, {"quantity": "reaction energy", "definition": "The energy of the products apart less that of the reactants apart. It's negative where the step releases energy. The surface after was relaxed from this path's end, and may not be in its lowest form.", "eV": {"r²SCAN+rVV10": -0.27, "CCSD(T) on a cluster": -0.26, "HSE06-D3(BJ)": -0.29, "rev-vdW-DF2": -0.27, "RPBE": -0.19, "ωB97M-V": -0.29}, "agreement": "The slab's 4 methods with dispersion agree on the sign, and span 0.02 eV, or 7% of r²SCAN+rVV10's value. RPBE, without dispersion, has the same sign as r²SCAN+rVV10."}, {"quantity": "reaction energy before anything leaves", "definition": "The energy of the path's end less that of the reactants apart.", "eV": {"r²SCAN+rVV10": -0.61, "CCSD(T) on a cluster": -0.6, "HSE06-D3(BJ)": -0.64, "rev-vdW-DF2": -0.54, "RPBE": 0.03, "ωB97M-V": -0.63}, "agreement": "The slab's 4 methods with dispersion agree on the sign, and span 0.10 eV, or 16% of r²SCAN+rVV10's value."}, {"quantity": "desorption energy of what leaves", "definition": "The energy of the products apart less that of the path's end. It includes the surface's relaxation afterwards, and no barrier to it was searched for.", "eV": {"r²SCAN+rVV10": 0.34, "CCSD(T) on a cluster": 0.34, "HSE06-D3(BJ)": 0.35, "rev-vdW-DF2": 0.26, "RPBE": -0.22, "ωB97M-V": 0.34}, "agreement": "The slab's 4 methods with dispersion agree on the sign, and span 0.09 eV, or 26% of r²SCAN+rVV10's value. RPBE, without dispersion, has the opposite sign to r²SCAN+rVV10."}], "notes": ["No rate is given, since the barrier or the vibrations that were calculated don't support one."], "states": {"about": "All of these are r²SCAN+rVV10's, unless a key names another method. An atom's number is its place in the cell, and a bonded neighbour is any atom within about 1.3 times the sum of the covalent radii, which at a saddle can be a mere contact. Energies count from the surface before the step, with any arriving gas far away. An imaginary wavenumber is from DFT's curvature along a direction that the optimiser's model gave, so its size is a lower limit. A slab's gap and edges are those of the whole thin slab at its k-points, surface states and underside included, so they aren't the material's own. Where a molecule has no bound empty level, its LUMO is a state of its box. The dipole is the whole cell's, and is positive where its positive end is on top.", "in_order": [{"state": "the surface before the step", "is": "a minimum", "lengths_Å": {"F102–Si82": 1.57}, "bonded_neighbours_Å": {"Si82": "F102 1.57, O86 1.61, O80 1.61, O58 1.62", "F102": "Si82 1.57"}, "bader_charges_e": {"Si82": 3.37, "F102": -0.86}, "gap_eV": {"r²SCAN+rVV10": 7.07, "HSE06-D3(BJ)": 8.23}, "band_edges_from_the_vacuum_eV": {"r²SCAN+rVV10": {"highest_filled": -9.39, "lowest_empty": -2.32}, "HSE06-D3(BJ)": {"highest_filled": -10.29, "lowest_empty": -2.06}}, "dipole_e_Å": -1.07}, {"state": "the arriving gas", "is": "a molecule of SiC₄H₁₂O", "lengths_Å": {"Si105–O118": 1.65}, "bonded_neighbours_Å": {"Si105": "O118 1.65, C110 1.86, C106 1.87, C114 1.87", "O118": "C119 1.41, Si105 1.65"}, "bader_charges_e": {"Si105": 3.05, "O118": -1.42}, "homo_lumo_gap_eV": {"r²SCAN+rVV10": 6.26, "HSE06-D3(BJ)": 6.69}}, {"state": "the adsorbed complex", "is": "a minimum off the path, the lowest that was found with the gas whole, which may lie at another site", "energy_eV": -0.46, "lengths_Å": {"Si105–O118": 1.66, "H120–O88": 2.46, "O118–Si82": 3.4}, "bonded_neighbours_Å": {"Si82": "F102 1.57, O86 1.60, O80 1.61, O58 1.62", "O88": "Si84 1.61, Si64 1.61", "Si105": "O118 1.66, C114 1.86, C110 1.86, C106 1.87", "O118": "C119 1.42, Si105 1.66", "H120": "C119 1.09"}, "bader_charges_e": {"Si82": 3.37, "O88": -1.68, "Si105": 3.04, "O118": -1.41, "H120": 0.01, "sum over the atoms from the gas": 0.02}, "gap_eV": {"r²SCAN+rVV10": 4.58, "HSE06-D3(BJ)": 5.6}, "dipole_e_Å": -0.79}, {"state": "the path's start", "is": "a minimum", "energy_eV": 0.14, "lengths_Å": {"O118–Si82": 1.89, "Si105–F102": 2.63, "Si105–O118": 1.77, "F102–Si82": 1.66}}, {"state": "the saddle", "is": "a saddle", "energy_eV": 0.67, "lengths_Å": {"O118–Si82": 1.71, "Si105–F102": 1.85, "Si105–O118": 2.08, "F102–Si82": 1.92}, "angles_deg": {"Si105–O118–Si82": 108, "F102–Si82–O118": 73, "O118–Si105–F102": 66, "Si82–F102–Si105": 109}, "imaginary_wavenumber_per_cm": 133, "bonded_neighbours_Å": {"Si82": "O58 1.63, O80 1.64, O86 1.66, O118 1.71, F102 1.92", "F102": "Si105 1.85, Si82 1.92", "Si105": "F102 1.85, C110 1.86, C106 1.87, C114 1.88, O118 2.08", "O118": "C119 1.44, Si82 1.71, Si105 2.08"}, "bader_charges_e": {"Si82": 3.37, "F102": -0.89, "Si105": 3.01, "O118": -1.43}, "gap_eV": {"r²SCAN+rVV10": 5.54, "HSE06-D3(BJ)": 6.43}, "dipole_e_Å": -0.37}, {"state": "the path's end", "is": "a minimum", "energy_eV": -0.61, "lengths_Å": {"O118–Si82": 1.6, "Si105–F102": 1.62, "Si105–O118": 4.43, "F102–Si82": 4.96}, "bonded_neighbours_Å": {"Si82": "O118 1.60, O80 1.62, O86 1.62, O58 1.63", "F102": "Si105 1.62", "Si105": "F102 1.62, C110 1.86, C106 1.86, C114 1.86", "O118": "C119 1.43, Si82 1.60"}, "bader_charges_e": {"Si82": 3.35, "F102": -0.89, "Si105": 3.06, "O118": -1.42}, "gap_eV": {"r²SCAN+rVV10": 5.77, "HSE06-D3(BJ)": 6.7}, "dipole_e_Å": -0.43}, {"state": "the surface after the step", "is": "a minimum", "lengths_Å": {"O118–Si82": 1.6}, "bonded_neighbours_Å": {"Si82": "O118 1.60, O80 1.62, O86 1.62, O58 1.63", "O118": "C119 1.43, Si82 1.60"}, "bader_charges_e": {"Si82": 3.35, "O118": -1.43}, "gap_eV": {"r²SCAN+rVV10": 5.98, "HSE06-D3(BJ)": 7.13}, "band_edges_from_the_vacuum_eV": {"r²SCAN+rVV10": {"highest_filled": -7.99, "lowest_empty": -2.01}, "HSE06-D3(BJ)": {"highest_filled": -8.87, "lowest_empty": -1.75}}, "dipole_e_Å": -0.78}, {"state": "the leaving gas", "is": "a molecule of SiC₃H₉F", "lengths_Å": {"Si105–F102": 1.61}, "bonded_neighbours_Å": {"F102": "Si105 1.61", "Si105": "F102 1.61, C106 1.86, C114 1.86, C110 1.86"}, "bader_charges_e": {"F102": -0.88, "Si105": 3.06}, "homo_lumo_gap_eV": {"r²SCAN+rVV10": 7.31, "HSE06-D3(BJ)": 7.63}}]}, "structures": {"about": "Positions in Å of the reacting groups and the atoms that hold them, with the vacuum along +z. The minima and saddles are r²SCAN+rVV10's. The slab is periodic in its plane, so two bonded atoms may be printed a cell apart.", "the path's start": "O58 3.81 1.61 11.77; O80 2.30 3.76 12.36; Si82 3.40 2.67 12.95; O86 4.70 3.73 12.86; F102 2.19 1.72 13.57; Si105 3.00 2.09 16.05; C106 2.48 0.32 16.17; H107 1.76 0.06 15.40; H108 3.33 -0.35 16.07; H109 2.02 0.14 17.15; C110 1.64 3.33 15.89; H111 1.22 3.53 16.89; H112 2.00 4.29 15.51; H113 0.83 3.00 15.25; C114 4.04 2.53 17.53; H115 4.84 1.82 17.75; H116 4.48 3.53 17.46; H117 3.37 2.54 18.40; O118 4.08 2.30 14.67; C119 5.52 2.34 14.94; H120 6.04 2.17 14.01; H121 5.79 3.30 15.36; H122 5.74 1.53 15.64", "the saddle": "O58 3.71 1.48 11.80; O80 2.23 3.56 12.46; Si82 3.47 2.59 12.96; O86 4.71 3.67 12.77; F102 2.11 1.46 13.72; Si105 2.33 1.39 15.56; C106 1.25 -0.14 15.64; H107 0.45 -0.18 14.90; H108 1.85 -1.04 15.55; H109 0.79 -0.16 16.63; C110 1.44 2.97 15.96; H111 1.12 2.96 17.00; H112 2.07 3.85 15.82; H113 0.54 3.10 15.34; C114 3.49 0.99 16.99; H115 4.21 0.20 16.75; H116 4.03 1.84 17.39; H117 2.85 0.60 17.78; O118 3.97 2.19 14.55; C119 5.27 2.50 15.09; H120 6.01 2.46 14.30; H121 5.25 3.50 15.53; H122 5.50 1.76 15.84", "the path's end": "O58 3.65 1.59 11.70; O80 2.14 3.59 12.41; Si82 3.46 2.75 12.83; O86 4.76 3.71 12.84; F102 0.91 -1.07 14.72; Si105 0.80 -0.95 16.33; C106 -0.70 -1.93 16.82; H107 -1.59 -1.53 16.34; H108 -0.60 -2.98 16.54; H109 -0.86 -1.88 17.90; C110 0.64 0.85 16.74; H111 0.78 1.02 17.81; H112 1.39 1.44 16.20; H113 -0.34 1.23 16.46; C114 2.37 -1.69 17.01; H115 2.50 -2.72 16.67; H116 3.24 -1.12 16.69; H117 2.36 -1.70 18.10; O118 3.21 2.16 14.30; C119 4.21 1.59 15.14; H120 5.15 2.14 15.05; H121 3.86 1.66 16.17; H122 4.37 0.54 14.89"}, "notes_on_the_results": {"doubts": ["The path's start lies 0.60 eV above the adsorbed complex. No path up to it was converged, so a higher saddle may lie there."]}, "run_times": ["search for a molecule's low forms with the learned potential OrbMol-v2, 2 runs (14 to 18 atoms): 22 to 34 s each on 8 vCPUs (AMD EPYC, Intel Xeon).", "search for the step's paths with the learned potential PET-MAD and D3(BJ) (122 atoms): 4,214 s on 16 vCPUs (Intel Xeon).", "r²SCAN+rVV10 relaxation, with the learned potential PET-MAD choosing the steps, 8 runs (104 to 122 atoms): 36 to 95 s each on 16 vCPUs (AMD EPYC, Intel Xeon 6975P-C).", "r²SCAN+rVV10 single point, with a search for lower electronic states, 11 runs (104 to 122 atoms): 45 to 107 s each on 16 vCPUs (AMD EPYC, AMD EPYC 9755, Intel Xeon 6975P-C).", "r²SCAN+rVV10 relaxation of a molecule in the DFT code, with the learned potential PET-MAD choosing the steps, 3 runs (14 to 18 atoms): 23 to 49 s each on 8 vCPUs (AMD EPYC, AMD EPYC 9755).", "r²SCAN+rVV10 single point of a molecule in the DFT code, with a search for lower electronic states, 5 runs (14 to 18 atoms): 28 to 57 s each on 8 vCPUs (AMD EPYC).", "r²SCAN+rVV10 search for saddles and their ends in the DFT code, with the learned potential PET-MAD choosing the steps (122 atoms): 2,184 s on 16 vCPUs (Intel Xeon).", "rev-vdW-DF2 single point of a molecule in the DFT code, with a search for lower electronic states, 4 runs (14 to 18 atoms): 32 to 42 s each on 8 vCPUs (AMD EPYC, AMD EPYC 9755).", "RPBE single point of a molecule in the DFT code, with a search for lower electronic states, 4 runs (14 to 18 atoms): 15 to 20 s each on 8 vCPUs (AMD EPYC, AMD EPYC 9755, Intel Xeon 6975P-C).", "HSE06-D3(BJ) single point of a molecule in the DFT code, with a search for lower electronic states, 3 runs (14 to 18 atoms): 29 to 69 s each on 8 vCPUs (AMD EPYC, Intel Xeon).", "ωB97M-V single point of a molecule in the DFT code, with a search for lower electronic states, 2 runs (14 to 18 atoms): 138 to 166 s each on 8 vCPUs (AMD EPYC 9755, Intel Xeon).", "rev-vdW-DF2 single point, with a search for lower electronic states, 3 runs (104 to 108 atoms): 32 to 37 s each on 16 vCPUs (AMD EPYC).", "RPBE single point, with a search for lower electronic states, 3 runs (104 to 108 atoms): 19 to 31 s each on 16 vCPUs (AMD EPYC).", "HSE06-D3(BJ) single point, with a search for lower electronic states (104 atoms): 16 s on one H200.", "ωB97M-V single point, with a search for lower electronic states, 2 runs (104 to 108 atoms): 29 to 33 s each on one H200.", "rev-vdW-DF2 single points on 4 structures in the DFT code, with a search for lower electronic states (122 atoms): 316 s on 16 vCPUs (AMD EPYC 9755).", "RPBE single points on 4 structures in the DFT code, with a search for lower electronic states (122 atoms): 115 s on 16 vCPUs (AMD EPYC).", "HSE06-D3(BJ) single points on 4 structures in the DFT code, with a search for lower electronic states (122 atoms): 60 s on one H100.", "ωB97M-V single points on 4 structures in the DFT code, with a search for lower electronic states (122 atoms): 123 s on one H100.", "r²SCAN+rVV10 force constants by finite differences in the DFT code, 5 runs (104 to 122 atoms): 197 to 1,286 s each on 16 vCPUs (AMD EPYC, Intel Xeon 6975P-C, Intel Xeon Platinum 8488C).", "r²SCAN+rVV10 force constants by finite differences in the DFT code, 2 runs (14 to 18 atoms): 267 to 295 s each on 8 vCPUs (AMD EPYC 9755, Intel Xeon).", "search for bound states with the learned potential PET-MAD and D3(BJ) (122 atoms): 378 s on 16 vCPUs (AMD EPYC).", "HSE06-D3(BJ) single point, with a search for lower electronic states (104 atoms): 127 s on 16 vCPUs (AMD EPYC).", "ωB97M-V single point, with a search for lower electronic states (104 atoms): 360 s on 16 vCPUs (AMD EPYC).", "search for low forms with the learned potential PET-MAD and D3(BJ) (108 atoms): 839 s on 16 vCPUs (Intel Xeon).", "HSE06-D3(BJ) single point, with a search for lower electronic states (108 atoms): 17 s on one H100.", "r²SCAN+rVV10 relaxation of a molecule in the DFT code, with the learned potential OrbMol-v2 choosing the steps, 2 runs (14 to 18 atoms): 19 to 24 s each on 16 vCPUs (AMD EPYC).", "HSE06-D3(BJ) single point of a molecule in the DFT code, with a search for lower electronic states (18 atoms): 10 s on one H200.", "ωB97M-V single point of a molecule in the DFT code, with a search for lower electronic states, 2 runs (14 to 18 atoms): 18 to 20 s each on one H200.", "a run of the DFT code that needed more memory (14 atoms): 55 s on 8 vCPUs (AMD EPYC).", "single points of a molecule or a capped cluster in HSE06-D3(BJ), ωB97M-V, r²SCAN+rVV10, in a triple-zeta basis, in the DFT code, 7 runs (8 to 26 atoms): 5 to 47 s each on 8 vCPUs (AMD EPYC, Intel Xeon).", "CCSD(T) of a molecule or a capped cluster in a triple-zeta basis, with MP2 in a quadruple-zeta one, in the DFT code, 2 runs (8 to 14 atoms): 16 to 103 s each on 8 vCPUs (AMD EPYC, Intel Xeon).", "CCSD(T) of a molecule or a capped cluster in a triple-zeta basis, with MP2 in a quadruple-zeta one, in the DFT code, 2 runs (12 to 18 atoms): 43 to 65 s each on 16 vCPUs (Intel Xeon, Intel Xeon 6975P-C).", "CCSD(T) of a molecule or a capped cluster in a triple-zeta basis, with MP2 in a quadruple-zeta one, in the DFT code, 3 runs (26 atoms): 97 to 144 s each on 32 vCPUs (AMD EPYC)."]}